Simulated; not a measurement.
{"reaction": "WCl5I → WCl5 + I", "what": "Loss of I from pentachloroiodotungsten as a radical, in the gas", "about": "Each species is calculated as one uncharged molecule in vacuum, in its lowest form found, whatever its form in a real solid, liquid or vapour. Molecules are chosen to fill series, and some have never been made.", "series": ["Loss of X from WCl5X as a radical, in the gas", "Loss of I from WIZ5 as a radical, in the gas"], "method": {"program": "The DFT code, in Gaussian basis sets, with all electrons and scalar relativity (X2C).", "structures": "Shapes, conformers and spins were searched with the learned potential OrbMol-v2. The lowest few of each spin were then relaxed in PBE0-D3(BJ), which also gave the harmonic vibrations. That used x2c-TZVPPall on C and H, and the energies' basis on other atoms.", "energies": "Single points on those structures, each with a search for lower electronic states, in x2c-TZVPPall (quadruple zeta from K on) with added diffuse functions, and with no counterpoise correction. Open shells are unrestricted, and so is a singlet where that lowers it. Each species has the spin that is lowest in ωB97M-V, which is the main method. ωB97M(2) is a double hybrid. Its second-order term can fail badly for a partly filled d shell, above all in the first row.", "CCSD(T)": "On restricted Hartree–Fock orbitals, in x2c-TZVPPall, plus MP2's change on going to x2c-QZVPPall with added diffuse functions. Hf to Hg instead have cc-pwCVTZ-PP and cc-pwCVQZ-PP, with core potentials. The valence is correlated, with any shells just under it, and the rest is frozen. It isn't extrapolated to a complete basis.", "thermal_terms": "An ideal gas at 1 bar, of rigid rotors with PBE0-D3(BJ)'s unscaled harmonic vibrations. The entropy of modes under about 100 cm⁻¹ is damped by Grimme's formula. Only one conformer counts, so entropies and free energies of floppy molecules are rough. All the methods share these terms, and the spin–orbit shift.", "charges_and_bond_orders": "Intrinsic charges and spin populations come from the DFT code's own form of intrinsic atomic orbitals, and bond orders are Wiberg–Mayer indices in similar orbitals.", "spin_orbit_coupling": "Its shift is that of self-consistent two-component PBE0, in a triple-zeta basis with spin–orbit core potentials on heavy atoms. A light degenerate radical has its first-order lowering instead, and a free F, Cl or Br atom has its hydride's shift plus that lowering (an atom's from the DFT code's built-in PBE atom)."}, "check_against_measurements": "On 30 measured transition metals' bond enthalpies (nearly all to F, Cl or methyl, and none of them to Zr or Hf), ωB97M-V is off by a mean of 18 kJ/mol (4.8%), and passes the marks that were set beforehand. Its changes between like molecules are 23% off, and 47 of the 49 clear ones have the right sign. The other methods' mean errors are PBE0-D3(BJ) 3.7%, r²SCAN-D4 6.2%, ωB97M(2) 5.3%, CCSD(T) 3.8% on 25. CCSD(T)'s leaves out 1 case with a free Cu atom or opposed spins, withheld by a rule made after this check showed that such values can be far off.", "check_of_the_search": "Of 139 random reactions that were searched again, with 2.5 times the effort and other random starts, 0 of 263 species and 2 of 32 saddles came out over 4 kJ/mol lower. The largest fall in a barrier was 41 kJ/mol (13%). The reaction enthalpies moved by a mean of 0.1 kJ/mol (0.04%). That leaves out 1 whose repeat hadn't ended.", "doubts": ["WCl5 has a degenerate ground state, whose spin–orbit lowering (about 13 kJ/mol to first order) is treated only roughly, and may be missed in part or wholly. Every method shares that error.", "Some of these results are doubtful; see the notes after them."], "products_less_reactants": {"enthalpy_at_298_K_kJ_per_mol": {"ωB97M-V": 25.3, "PBE0-D3(BJ)": 75.6, "r²SCAN-D4": 96.0, "ωB97M(2)": 71.1, "CCSD(T)": 63.7}, "agreement": "The 5 values agree on its sign. They span 71 kJ/mol, or 280% of ωB97M-V's.", "its_parts_kJ_per_mol": {"ωB97M-V electronic energy": 64.1, "spin–orbit shift": -37.6, "PBE0-D3(BJ) zero-point energy": -2.3, "heating to 298 K": 1.1}, "PBE0-D3(BJ)_entropy_at_298_K_J_per_mol_K": 140, "ωB97M-V_Gibbs_energy_at_1_bar_kJ_per_mol": {"298 K": -17, "500 K": -45, "700 K": -74}, "D3(BJ)_dispersion's_part_of_PBE0's_value_kJ_per_mol": 16.9}, "the_broken_bond_in_PBE0-D3(BJ)": {"ligand": "I", "distances_Å": {"W–I": 2.664}, "bond_order": 1.04, "relaxed_force_constant_N_per_m": 143, "ligand's_intrinsic_charge_e": -0.1, "ligand's_Bader_charge_e": -0.25, "electronic_energy_to_part_the_unrelaxed_fragments_kJ_per_mol": 213, "their_relaxation_afterwards_kJ_per_mol": {"the rest": -98, "the ligand": 0}}, "ceilings_on_the_rate": {"method": "A rough ceiling, as no path was searched: the equilibrium constant, times the rate at which the two products would rejoin if every collision of hard spheres 5 Å across did so, and at most kT/h. A barrier to rejoining, a change of spin or the need to line up makes the real rate lower, perhaps by powers of ten. It's the forward rate alone, in the high-pressure limit, so a small molecule at a reactor's pressure can be far slower, and a surface far faster. The rates aren't checked against measurements, and an error of 10 kJ/mol changes one 8-fold at 300 °C. The methods share their entropies, whose error can be tenfold too, and isn't in the spread.", "200 °C": {"log10_of_the_rate_per_s": {"ωB97M-V": 13.0, "PBE0-D3(BJ)": 8.6, "r²SCAN-D4": 6.4, "ωB97M(2)": 9.1, "CCSD(T)": 9.9}, "spread_across_methods_in_powers_of_ten": 6.6, "at the cap that kT/h sets": ["ωB97M-V"]}, "300 °C": {"log10_of_the_rate_per_s": {"ωB97M-V": 13.1, "PBE0-D3(BJ)": 10.0, "r²SCAN-D4": 8.2, "ωB97M(2)": 10.4, "CCSD(T)": 11.1}, "spread_across_methods_in_powers_of_ten": 4.9, "at the cap that kT/h sets": ["ωB97M-V"]}, "400 °C": {"log10_of_the_rate_per_s": {"ωB97M-V": 13.1, "PBE0-D3(BJ)": 11.0, "r²SCAN-D4": 9.4, "ωB97M(2)": 11.4, "CCSD(T)": 11.9}, "spread_across_methods_in_powers_of_ten": 3.7, "at the cap that kT/h sets": ["ωB97M-V"]}}, "species": [{"species": "WCl5I", "name": "pentachloroiodotungsten", "formula": "Cl5IW", "spin": "singlet", "starts_relaxed": {"by the learned potential": 16, "by DFT, until clearly higher": 3}, "in_PBE0-D3(BJ)": {"bonds_to_the_centre": [{"ligand": "Cl", "count": 5, "distances_Å": {"W–Cl": 2.284}, "bond_order": 0.94, "relaxed_force_constant_N_per_m": 218, "ligand's_intrinsic_charge_e": -0.23}, {"ligand": "I", "count": 1, "distances_Å": {"W–I": 2.664}, "bond_order": 1.04, "relaxed_force_constant_N_per_m": 143, "ligand's_intrinsic_charge_e": -0.1}], "angles_degrees": {"Cl–W–Cl": [90, 179], "Cl–W–I": [90, 180]}, "centre's_charge_e": {"intrinsic": 1.25, "Bader": 2.46}, "dipole_moment_D": 0.67, "highest_filled_level_eV": -8.11, "orbital_gap_eV": 2.97, "zero_point_energy_kJ_per_mol": 19.3, "entropy_at_298_K_J_per_mol_K": 447, "strongest_harmonic_infrared_bands_[cm⁻¹,km/mol]": [[145, 22], [175, 48], [341, 69], [372, 328], [404, 44]], "atoms_Å": "W 0.000 0.000 0.000; Cl -0.540 -0.139 2.215; Cl 0.543 0.114 -2.215; Cl 0.294 -2.270 -0.057; Cl 2.201 0.259 0.553; Cl -2.198 -0.283 -0.554; I -0.342 2.641 0.068"}}, {"species": "WCl5", "name": "tungsten pentachloride", "formula": "Cl5W", "spin": "doublet", "⟨S²⟩_in_ωB97M-V": 0.755, "starts_relaxed": {"by the learned potential": 16, "by DFT, until clearly higher": 6}, "in_PBE0-D3(BJ)": {"bonds_to_the_centre": [{"ligand": "Cl", "count": 2, "distances_Å": {"W–Cl": 2.3}, "bond_order": 0.88, "relaxed_force_constant_N_per_m": 226, "ligand's_intrinsic_charge_e": -0.32}, {"ligand": "Cl", "count": 2, "distances_Å": {"W–Cl": 2.233}, "bond_order": 1.04, "relaxed_force_constant_N_per_m": 250, "ligand's_intrinsic_charge_e": -0.21}, {"ligand": "Cl", "count": 1, "distances_Å": {"W–Cl": 2.219}, "bond_order": 1.07, "relaxed_force_constant_N_per_m": 264, "ligand's_intrinsic_charge_e": -0.18}], "angles_degrees": {"Cl–W–Cl": [89, 91, 116, 122, 177]}, "centre's_charge_e": {"intrinsic": 1.24, "Bader": 2.3}, "centre's_intrinsic_spin_population": 0.86, "dipole_moment_D": 0.67, "highest_filled_level_eV": -6.97, "orbital_gap_eV": 2.32, "zero_point_energy_kJ_per_mol": 17.0, "entropy_at_298_K_J_per_mol_K": 407, "strongest_harmonic_infrared_bands_[cm⁻¹,km/mol]": [[120, 22], [369, 156], [397, 149], [417, 9], [426, 81]], "atoms_Å": "W 0.000 0.000 0.000; Cl 0.737 0.326 -2.154; Cl -2.106 0.159 -0.725; Cl -0.787 -0.233 2.148; Cl 1.057 -1.947 0.122; Cl 0.979 1.917 0.596"}}, {"species": "I", "name": "iodine atom", "formula": "I", "smiles": "[I]", "spin": "doublet", "⟨S²⟩_in_ωB97M-V": 0.753}], "notes_on_the_results": {"doubts": ["ωB97M-V's reaction energy is 38 kJ/mol below CCSD(T)'s 103 (both electronic), so the main value is unsure."]}, "run_times": ["search over shapes, conformers and spins, with the learned potential OrbMol-v2, 2 runs (6 to 7 atoms): 15 s each on 4 vCPUs (AMD EPYC).", "PBE0-D3(BJ) relaxations and vibrations, in the DFT code (7 atoms): 765 s on 8 vCPUs (AMD EPYC).", "single points in four functionals, with PBE0's charges and bond orders, in the DFT code (7 atoms): 422 s on 8 vCPUs (AMD EPYC).", "PBE0-D3(BJ) relaxations and vibrations, in the DFT code, 2 runs (1 to 6 atoms): 6 to 1,772 s each on 4 vCPUs (AMD EPYC).", "single points in four functionals, with PBE0's charges and bond orders, in the DFT code, 2 runs (1 to 6 atoms): 7 to 186 s each on 4 vCPUs (AMD EPYC).", "PBE0 single points without and with spin–orbit coupling, in the DFT code, 3 runs (1 to 7 atoms): 4 to 89 s each on 4 vCPUs (AMD EPYC).", "CCSD(T) in a triple-zeta basis, and MP2 in a quadruple-zeta one, in the DFT code, 2 runs (6 to 7 atoms): 400 to 639 s each on 16 vCPUs (AMD EPYC, Intel Xeon).", "CCSD(T) in a triple-zeta basis, and MP2 in a quadruple-zeta one, in the DFT code (1 atoms): 5 s on 4 vCPUs (AMD EPYC).", "PBE0-D3(BJ) single points of the two unrelaxed fragments, in the DFT code (6 atoms): 45 s on 4 vCPUs (AMD EPYC)."]}